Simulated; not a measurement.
{"material": "amorphous SiO₂/largely crystalline HfO₂ with an oxide layer of 75% La and 25% Tl", "family": "dipole layers between amorphous silica and largely crystalline hafnia", "design": {"dopant": "Tl", "codopant": "La", "share": 75}, "added_cations_1e14_per_cm2": {"La": 5.44, "Tl": 1.81}, "method": "Learned potentials made this structure. NEP89 quenched the two films, and PET-MAD relaxed them, and then, with every mass set to 25 u, melted the middle of the stack at 5000 K, held it at 3200 K for 4.5 ps, cooled it to 1400 K in 9 ps and then to 100 K, and relaxed it. r²SCAN at 500 eV (PAW, Γ point, dipole correction) then relaxed it for up to 12 steps, towards 0.12 eV/Å. Atoms tagged 0 stayed where the potentials put them, and those tagged 2 moved as one body. The undoped stacks' and crystalline oxides' values were calculated beforehand in the DFT code, with the same PAW files. A threshold shift is the vacuum step of a blank, which is the same stack with a layer of HfO₂, less this stack's.", "check_against_measurements": "This method missed its check: for six elements, differences between mean shifts were 0.32 V off, where 0.25 was allowed and predicting no change gives 0.44. That supports a large change's direction, and not its size. The other quantities are unchecked. No measured shift was compared for Tl.", "limits": "There is no silicon channel, gate metal or fixed charge, and the layer was put at the interface by hand. The potentials have no explicit long-range electrostatics. PET-MAD's energies favour large dipoles more than r²SCAN's do, so it probably exaggerates differences between layers. The slab's free faces can set its gap. The melt's height is fixed by an assumed volume for each oxide, which the added thickness mostly repeats.", "note": "This is one small glass. Its step scatters from glass to glass by 0.6 to 1.2 V, depending on the layer, so only the mean of many is a prediction. A state's shares are as the DFT code divides it among the atoms, and another division would give other shares.", "zero_of_the_shifts": "The blank only adds HfO₂ to HfO₂, which should shift nothing, yet its vacuum step lies 0.26 ± 0.05 V from that of the stack with no layer, for an unknown cause. So the zero of these shifts is unsure by about that much, and those from the blank were mostly more negative than the measured ones.", "threshold_shift_of_all_cells_V": {"mean": -0.825, "standard_error": 0.069, "cells": 127, "mean_from_the_stack_with_no_layer": -0.556}, "r2SCAN": {"vacuum_step_hafnia_less_silica_eV": -0.309, "slab_gap_eV": 4.13, "highest_filled_state_shares": {"Si": 0.0, "O": 0.9, "Hf": 0.03, "La": 0.06, "Tl": 0.0}, "lowest_empty_state_shares": {"Si": 0.06, "O": 0.46, "Hf": 0.04, "La": 0.35, "Tl": 0.09}, "threshold_shift_V": -0.939, "largest_force_left_eV_per_angstrom": 0.101, "dopants": {"La": {"effective_coordination_number": 5.29, "oxygen_bond_angstrom": 2.413, "share_of_its_oxygens_on_Si": 0.29, "share_of_its_oxygens_on_Hf": 0.75}, "Tl": {"effective_coordination_number": 6.61, "oxygen_bond_angstrom": 2.959, "share_of_its_oxygens_on_Si": 0.89, "share_of_its_oxygens_on_Hf": 0.28}}, "Si_O_Si_bridges": 44, "oxygens_on_one_Si": 9, "O_O_bonds": 0}, "structure_from_the_learned_potentials": {"cell_angstrom": [10.5, 10.5, 29.0], "elements": "Si O O O O O O Si O Si O O Si O Si Si O O O O O O O Si O Si Si Si O Si O O Si O Si O O O Si Si O O O O O O Si Si O O O O O O Si Si O O O O O Si Si O O O O Si O Si O Si Hf O O Hf O O Hf Hf Hf O O Hf O O Hf O O O O O O Hf Hf O O Hf O O O O O O O O Hf O O Hf O O Hf Hf O O Hf O O O O O O Hf O Hf O O O Hf O O O Hf Hf Hf Hf O O O O O Hf Hf O O La O Tl O La La La O La Tl O O O La O O", "tags": "111010101010111010011001010101100011111010010110000111001101001101000001211112221112221121212212111211121112221221221211222121111212212121212222111111111111111111", "positions_angstrom": [[4.824, 0.649, 13.292], [3.898, 1.736, 12.387], [10.203, 2.825, 11.873], [4.388, 4.452, 5.969], [10.068, 5.359, 12.645], [7.135, 4.186, 5.902], [2.072, 3.104, 11.405], [8.097, 5.47, 6.278], [5.638, 3.034, 11.225], [2.338, 1.19, 5.714], [6.407, 1.266, 9.671], [5.652, 2.505, 7.347], [5.7, 6.344, 8.965], [6.883, 7.171, 9.68], [9.732, 3.874, 13.146], [0.326, 8.301, 8.339], [7.889, 9.0, 11.098], [5.387, 7.601, 7.947], [7.51, 8.94, 6.88], [8.294, 10.063, 13.496], [1.972, 9.466, 11.685], [2.685, 3.723, 7.682], [7.8, 0.941, 7.471], [0.659, 3.216, 10.591], [9.202, 10.196, 5.325], [7.021, 2.406, 10.689], [0.176, 9.542, 5.656], [1.426, 8.107, 11.068], [9.549, 5.746, 5.577], [3.858, 2.98, 11.17], [8.841, 6.142, 10.417], [5.148, 8.707, 5.685], [6.307, 1.23, 8.118], [0.181, 9.492, 7.271], [10.131, 6.944, 13.056], [5.457, 1.281, 14.63], [9.37, 8.299, 9.082], [4.557, 6.327, 10.103], [8.888, 4.845, 9.436], [5.132, 10.328, 5.942], [8.215, 3.467, 13.494], [1.743, 5.409, 5.742], [5.978, 4.854, 8.183], [2.28, 6.734, 11.221], [0.517, 6.892, 7.549], [3.547, 2.312, 9.591], [3.765, 6.158, 11.56], [0.481, 6.482, 5.975], [0.49, 7.967, 5.189], [2.345, 2.781, 5.256], [3.814, 0.568, 5.396], [7.894, 1.32, 11.589], [1.456, 8.432, 9.451], [10.438, 4.385, 9.711], [2.765, 4.144, 6.111], [6.256, 7.944, 6.617], [7.945, 3.569, 9.97], [4.236, 6.982, 12.875], [8.501, 5.274, 7.853], [3.886, 4.559, 11.778], [6.557, 0.323, 5.279], [7.849, 10.387, 6.21], [7.548, 10.272, 12.076], [8.681, 7.368, 13.603], [1.267, 0.123, 5.084], [0.938, 2.165, 9.355], [5.297, 0.058, 7.567], [2.272, 2.344, 8.427], [1.971, 1.234, 7.297], [5.749, 4.013, 6.793], [7.004, 6.656, 5.998], [8.336, 7.693, 10.165], [10.005, 2.145, 23.481], [4.697, 4.362, 18.84], [7.038, 3.913, 20.204], [0.705, 5.611, 19.692], [7.129, 0.283, 20.208], [3.608, 3.894, 23.907], [2.165, 7.392, 22.385], [4.756, 5.642, 23.473], [4.087, 8.208, 14.621], [4.025, 1.946, 17.245], [0.837, 7.119, 14.103], [10.004, 5.644, 23.489], [6.005, 5.643, 21.888], [6.047, 0.392, 23.855], [0.686, 2.262, 19.851], [1.465, 2.472, 17.982], [8.856, 7.395, 23.916], [1.658, 0.4, 20.207], [8.859, 0.401, 23.915], [2.791, 4.242, 15.964], [8.857, 3.893, 23.911], [4.754, 9.14, 23.479], [3.069, 3.714, 17.762], [0.755, 9.137, 21.904], [4.042, 9.728, 16.144], [7.846, 8.565, 14.993], [7.439, 10.376, 16.1], [0.798, 3.896, 23.854], [4.815, 7.375, 19.154], [9.276, 1.706, 16.966], [8.905, 7.717, 16.38], [3.283, 9.141, 22.091], [3.167, 7.175, 16.081], [2.072, 7.4, 20.16], [8.666, 7.368, 18.328], [8.535, 2.145, 22.092], [0.799, 0.394, 23.854], [7.421, 7.394, 22.382], [10.036, 4.005, 19.949], [3.607, 7.392, 23.906], [10.006, 9.144, 23.491], [6.036, 5.647, 19.7], [8.534, 9.146, 22.104], [3.279, 5.643, 22.09], [8.339, 0.357, 18.239], [0.762, 2.143, 21.898], [9.809, 9.457, 18.485], [6.751, 1.785, 17.879], [0.753, 5.647, 21.902], [3.286, 2.141, 22.097], [6.048, 3.899, 23.854], [5.46, 0.562, 16.637], [3.608, 0.39, 23.91], [6.022, 9.074, 19.733], [0.783, 0.566, 14.816], [4.921, 10.35, 18.667], [7.313, 5.806, 18.189], [7.422, 0.395, 22.387], [2.143, 5.676, 18.149], [8.533, 5.645, 22.101], [6.047, 7.389, 23.85], [0.773, 9.031, 19.775], [7.418, 3.896, 22.382], [3.128, 7.427, 18.103], [4.754, 2.142, 23.486], [10.032, 7.316, 19.878], [6.008, 2.149, 21.903], [3.692, 10.025, 13.616], [0.798, 7.395, 23.863], [6.008, 9.138, 21.897], [2.17, 3.892, 22.381], [2.171, 0.391, 22.383], [2.077, 3.882, 20.224], [5.917, 10.367, 12.332], [1.603, 0.867, 12.795], [9.409, 1.529, 19.474], [5.974, 4.515, 13.907], [7.289, 8.954, 18.244], [5.344, 2.064, 19.666], [8.54, 3.707, 18.276], [1.004, 5.566, 15.768], [10.439, 7.808, 11.671], [8.974, 1.507, 14.845], [4.388, 9.428, 10.081], [7.213, 7.354, 20.284], [0.1, 3.524, 14.47], [1.934, 8.991, 18.078], [1.979, 0.475, 16.767], [10.03, 5.66, 17.894], [5.979, 7.997, 14.923]]}, "structure_after_r2SCAN": {"cell_angstrom": [10.5, 10.5, 29.0], "elements": "Si O O O O O O Si O Si O O Si O Si Si O O O O O O O Si O Si Si Si O Si O O Si O Si O O O Si Si O O O O O O Si Si O O O O O O Si Si O O O O O Si Si O O O O Si O Si O Si Hf O O Hf O O Hf Hf Hf O O Hf O O Hf O O O O O O Hf Hf O O Hf O O O O O O O O Hf O O Hf O O Hf Hf O O Hf O O O O O O Hf O Hf O O O Hf O O O Hf Hf Hf Hf O O O O O Hf Hf O O La O Tl O La La La O La Tl O O O La O O", "tags": "111010101010111010011001010101100011111010010110000111001101001101000001211112221112221121212212111211121112221221221211222121111212212121212222111111111111111111", "positions_angstrom": [[4.856, 0.631, 13.168], [3.932, 1.727, 12.291], [10.225, 2.782, 11.822], [4.388, 4.452, 5.969], [10.189, 5.294, 12.533], [7.135, 4.186, 5.902], [2.105, 3.15, 11.342], [8.097, 5.47, 6.278], [5.665, 3.042, 11.166], [2.338, 1.19, 5.714], [6.439, 1.25, 9.665], [5.652, 2.505, 7.347], [5.686, 6.33, 8.946], [6.868, 7.102, 9.698], [9.7, 3.857, 13.054], [0.326, 8.301, 8.339], [7.884, 8.999, 10.966], [5.387, 7.601, 7.947], [7.51, 8.94, 6.88], [8.305, 9.937, 13.357], [2.097, 9.296, 11.65], [2.685, 3.723, 7.682], [7.8, 0.941, 7.471], [0.679, 3.226, 10.564], [9.202, 10.196, 5.325], [7.054, 2.398, 10.68], [0.176, 9.542, 5.656], [1.446, 8.004, 11.006], [9.549, 5.746, 5.577], [3.886, 2.981, 11.12], [8.843, 6.106, 10.399], [5.148, 8.707, 5.685], [6.307, 1.23, 8.118], [0.181, 9.492, 7.271], [10.133, 6.887, 12.93], [5.593, 1.234, 14.459], [9.356, 8.251, 9.03], [4.482, 6.285, 9.998], [8.905, 4.821, 9.417], [5.132, 10.328, 5.942], [8.156, 3.503, 13.299], [1.743, 5.409, 5.742], [5.978, 4.854, 8.183], [2.215, 6.582, 11.125], [0.517, 6.892, 7.549], [3.563, 2.294, 9.552], [3.737, 6.112, 11.461], [0.481, 6.482, 5.975], [0.49, 7.967, 5.189], [2.345, 2.781, 5.256], [3.814, 0.568, 5.396], [7.916, 1.289, 11.574], [1.48, 8.43, 9.412], [10.464, 4.377, 9.66], [2.765, 4.144, 6.111], [6.256, 7.944, 6.617], [7.986, 3.531, 9.934], [4.234, 7.015, 12.696], [8.501, 5.274, 7.853], [3.939, 4.542, 11.762], [6.557, 0.323, 5.279], [7.849, 10.387, 6.21], [7.54, 10.222, 11.97], [8.63, 7.234, 13.362], [1.267, 0.123, 5.084], [0.943, 2.144, 9.352], [5.297, 0.058, 7.567], [2.272, 2.344, 8.427], [1.971, 1.234, 7.297], [5.749, 4.013, 6.793], [7.004, 6.656, 5.998], [8.335, 7.65, 10.127], [10.219, 1.912, 23.185], [4.867, 4.161, 18.552], [7.232, 3.692, 19.904], [0.884, 5.394, 19.416], [7.351, 0.044, 19.915], [3.821, 3.66, 23.612], [2.379, 7.159, 22.09], [4.97, 5.409, 23.178], [4.147, 8.152, 14.465], [4.14, 1.75, 17.076], [0.811, 7.136, 13.986], [10.217, 5.411, 23.194], [6.219, 5.41, 21.593], [6.261, 0.159, 23.559], [0.852, 2.051, 19.575], [1.565, 2.305, 17.688], [9.07, 7.162, 23.62], [1.837, 0.189, 19.895], [9.073, 0.168, 23.62], [2.939, 4.031, 15.686], [9.07, 3.66, 23.615], [4.968, 8.906, 23.184], [3.204, 3.521, 17.496], [0.969, 8.904, 21.608], [4.098, 9.616, 15.952], [7.898, 8.408, 14.832], [7.514, 10.196, 15.901], [1.012, 3.662, 23.558], [5.025, 7.158, 18.87], [9.45, 1.438, 16.679], [9.036, 7.512, 16.116], [3.497, 8.908, 21.796], [3.289, 7.013, 15.844], [2.279, 7.183, 19.872], [8.839, 7.12, 18.062], [8.748, 1.912, 21.796], [1.013, 0.161, 23.558], [7.634, 7.161, 22.086], [10.219, 3.8, 19.693], [3.821, 7.159, 23.61], [10.22, 8.91, 23.195], [6.228, 5.412, 19.396], [8.748, 8.913, 21.809], [3.493, 5.41, 21.795], [8.498, 0.136, 17.988], [0.976, 1.91, 21.602], [10.022, 9.289, 18.188], [6.918, 1.627, 17.6], [0.967, 5.414, 21.606], [3.5, 1.908, 21.801], [6.262, 3.666, 23.558], [5.552, 0.408, 16.448], [3.822, 0.157, 23.614], [6.228, 8.835, 19.456], [0.765, 0.488, 14.546], [5.138, 10.135, 18.414], [7.49, 5.569, 17.875], [7.635, 0.162, 22.092], [2.314, 5.473, 17.873], [8.746, 5.412, 21.805], [6.261, 7.156, 23.554], [0.957, 8.822, 19.484], [7.632, 3.662, 22.086], [3.304, 7.216, 17.879], [4.968, 1.909, 23.191], [10.232, 7.11, 19.591], [6.222, 1.916, 21.608], [3.713, 10.04, 13.505], [1.011, 7.162, 23.568], [6.222, 8.905, 21.601], [2.383, 3.659, 22.086], [2.384, 0.158, 22.087], [2.274, 3.649, 19.918], [5.911, 10.317, 12.188], [1.647, 0.779, 12.605], [9.574, 1.352, 19.173], [5.871, 4.502, 13.908], [7.495, 8.717, 17.975], [5.526, 1.883, 19.4], [8.75, 3.469, 17.979], [1.139, 5.432, 15.531], [10.435, 7.776, 11.557], [8.895, 1.422, 14.613], [4.353, 9.394, 10.08], [7.432, 7.112, 19.981], [-0.02, 3.497, 14.426], [2.112, 8.773, 17.81], [1.952, 0.287, 16.521], [10.214, 5.45, 17.617], [6.026, 7.863, 14.769]]}, "run_times": ["melt and quench of 2 cells with the learned potential PET-MAD, 64 runs (162 atoms): 4,202 to 8,250 s each on 4 vCPUs (AMD EPYC).", "r²SCAN relaxation, 127 runs (162 atoms): 141 to 1,299 s each on 16 vCPUs (AMD EPYC, Intel Xeon).", "HSE06 single point, 4 runs (162 atoms): 503 to 770 s each on 16 vCPUs (AMD EPYC, Intel Xeon)."]}